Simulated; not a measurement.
{"material": "Cd(0001) on Ti-ended Ti₂AlN(0001) (211 MAX structure)", "family": "metal films on conducting carbides and nitrides", "design": {"metal": "Cd(0001)", "substrate": "Ti2AlN(0001):Ti"}, "interface": "Cd(0001) on Ti-ended Ti₂AlN(0001) (211 MAX structure)", "metal_structure": "hcp", "model": "A clean film on a clean face, at 0 K. It is strained to a common cell with at least six of its atoms to a layer, and never to a smaller one or a multiple of that, even where the two lattices match, so it usually meets the face at many different sites. The work of adhesion is the work to part them, or twice the metal's surface energy if that is less. The contact angle follows from it by the Young–Dupré equation.", "method": "r²SCAN+rVV10 with PAW at 450 eV, in the DFT code. The learned potential PET-MAD searched for the face's reconstruction and the film's placing, and DFT relaxed the lowest that it found, with the ceramic's lower half held and the film's outer layers rigid. There is no dipole correction. Each material's crystal and surface energy, and an insulator's band edges, were calculated once beforehand, and aren't among this design's timed runs.", "check_against_measurements": {"summary": "The work of adhesion was compared with published wetting, mostly read at second hand (Samsonov 1980, Xiao 1996, Nicholas 1998, Frage 2002, and others). Nearly all is of liquid drops, whose works were divided by 0.78, the median ratio of the liquids' measured tensions to the calculated surface energies. Only six pairs on these crystals were scored, too few for a verdict. Changes between Ag, Cu, Co and Ni on TiN were 0.89 J/m² off, against 1.68 for predicting none. The one change of substrate was 2.7 J/m² off, against a single doubtful angle for Co on ZrN, so the least change is supported only for a change of metal. On TiN and TiC, Ag, Cu, Co and Sn came out 0.5 to 1.2 J/m² too high. Pairs that reacted in the laboratory or were disputed were left out, though some are allowed here, such as Co on TiC. The angle was not scored, and the height is unchecked. Those six are all on the rock salt structure. Two that were found later, Cu on Mo₂C and Ag on Ti₂SnC, were missed by 0.1 and 0.2 J/m². The second was calculated to wet fully, so its value is just twice silver's surface energy. The other structures are unchecked, as are films of Sb, Bi and compounds.", "properties": {"work of adhesion": {"bar": "missed, with an error in a change of 1.30 J/m² where at most 0.45 was allowed, on 4 independent changes where 8 were needed", "least_change_taken_as_resolved": "1.5 J/m²"}}}, "warnings": ["This face's ending names its highest atoms, or an ionic crystal's highest cation, which needn't make up its whole outer plane."], "caution": "Some of these results are doubtful; see the notes after them.", "work_of_adhesion_J_per_m2": 0.92, "work_to_part_J_per_m2": 2.99, "work_to_part_before_sides_relax_J_per_m2": 3.17, "work_to_part_by_PET_MAD_J_per_m2": 2.89, "given_back_as_sides_relax_J_per_m2": {"film": 0.17, "ceramic": 0.01}, "contact_angle_degrees": 0, "metal_surface_energy_J_per_m2": 0.46, "ceramic_surface_energy_mean_of_both_faces_J_per_m2": 2.55, "first_layer_above_highest_ceramic_atom_angstrom": 2.41, "first_layer_to_nearest_ceramic_atom": {"Cd–Al": {"least_angstrom": 7.12, "mean_angstrom": 7.17, "film_atoms": 7, "film_atoms_near_the_least": 7, "near_means_within_angstrom": 0.35}, "Cd–Ti": {"least_angstrom": 2.92, "mean_angstrom": 2.95, "film_atoms": 7, "film_atoms_near_the_least": 7, "near_means_within_angstrom": 0.35}, "Cd–N": {"least_angstrom": 3.88, "mean_angstrom": 3.93, "film_atoms": 7, "film_atoms_near_the_least": 7, "near_means_within_angstrom": 0.35}}, "in_the_top_angstrom_of_a_cell_of_the_bare_face": "1 Ti", "area_angstrom2": 53.5, "film_principal_strains": [0.0007, 0.0007], "angle_as_laid_between_film_shortest_in_plane_bond_and_face_shortest_repeat_degrees": 21.8, "k_mesh": [4, 4, 1], "crystals": ["Ti₂AlN is indexed in P63/mmc, with a = 2.971 Å, c = 13.601 Å, as DFT relaxed it. It started from the Materials Project's entry mp-4978, which PET-MAD relaxed first."], "structure_relaxed_by_PET_MAD": {"cell_angstrom": [[-5.942, -5.146, 0.0], [1.485, -7.719, 0.0], [0.0, 0.0, 33.1]], "elements": ["Al", "Al", "Al", "Al", "Al", "Al", "Al", "Ti", "Ti", "Ti", "Ti", "Ti", "Ti", "Ti", "N", "N", "N", "N", "N", "N", "N", "Ti", "Ti", "Ti", "Ti", "Ti", "Ti", "Ti", "Al", "Al", "Al", "Al", "Al", "Al", "Al", "Ti", "Ti", "Ti", "Ti", "Ti", "Ti", "Ti", "N", "N", "N", "N", "N", "N", "N", "Ti", "Ti", "Ti", "Ti", "Ti", "Ti", "Ti", "Cd", "Cd", "Cd", "Cd", "Cd", "Cd", "Cd", "Cd", "Cd", "Cd", "Cd", "Cd", "Cd", "Cd", "Cd", "Cd", "Cd", "Cd", "Cd", "Cd", "Cd", "Cd", "Cd", "Cd", "Cd", "Cd", "Cd", "Cd"], "positions_angstrom": [[-2.971, -8.576, 5.5], [-4.456, -6.004, 5.5], [-1.485, -6.004, 5.5], [-2.971, -3.431, 5.5], [0.0, -3.431, 5.5], [0.0, -8.576, 5.5], [-4.456, -11.149, 5.5], [-1.485, -9.434, 7.725], [-2.971, -6.861, 7.725], [0.0, -6.861, 7.725], [-1.485, -4.288, 7.725], [-4.456, -9.434, 7.725], [0.0, -1.715, 7.725], [-4.456, -4.288, 7.725], [-2.971, -10.292, 8.906], [-4.456, -7.719, 8.906], [-1.485, -7.719, 8.906], [-2.971, -5.146, 8.906], [0.0, -5.146, 8.906], [-1.485, -2.573, 8.906], [0.0, -0.0, 8.906], [-2.971, -8.576, 10.068], [-4.456, -6.003, 10.068], [-1.485, -6.003, 10.068], [-2.971, -3.43, 10.068], [0.0, -3.43, 10.068], [0.0, -8.576, 10.068], [-4.456, -11.149, 10.068], [-1.487, -9.431, 12.298], [-2.972, -6.858, 12.298], [-0.001, -6.857, 12.298], [-1.487, -4.285, 12.298], [-4.457, -9.43, 12.298], [-0.001, -1.712, 12.298], [-4.457, -4.284, 12.298], [-2.973, -8.576, 14.539], [-4.457, -6.004, 14.538], [-1.487, -6.003, 14.539], [-2.972, -3.43, 14.539], [-0.003, -3.43, 14.54], [-0.003, -8.576, 14.539], [-4.458, -11.148, 14.54], [-2.975, -10.288, 15.689], [-4.461, -7.715, 15.689], [-1.487, -7.718, 15.689], [-2.974, -5.146, 15.689], [-0.002, -5.143, 15.689], [-1.49, -2.571, 15.69], [-0.002, 0.001, 15.687], [-1.493, -9.432, 16.847], [-2.973, -6.862, 16.844], [-0.002, -6.857, 16.844], [-1.492, -4.289, 16.85], [-4.463, -9.426, 16.849], [-0.009, -1.712, 16.844], [-4.461, -4.284, 16.841], [-8.924, -13.74, 19.298], [-4.423, -11.132, 19.28], [-5.94, -13.683, 19.276], [-2.974, -13.737, 19.244], [-7.404, -16.315, 19.282], [-5.97, -8.56, 19.293], [-5.928, -18.883, 19.286], [-4.785, -8.765, 22.02], [-5.287, -11.736, 22.049], [-7.989, -12.773, 21.976], [-5.642, -14.68, 22.047], [-8.473, -15.729, 21.994], [-6.099, -17.541, 21.961], [-2.904, -13.516, 22.195], [-9.064, -14.155, 24.815], [-3.547, -11.95, 24.815], [-6.305, -13.053, 24.815], [-3.971, -14.89, 24.815], [-6.73, -15.993, 24.815], [-5.881, -10.112, 24.815], [-7.154, -18.934, 24.815], [-4.82, -8.765, 27.6], [-5.244, -11.705, 27.6], [-8.003, -12.808, 27.6], [-5.669, -14.646, 27.6], [-8.427, -15.748, 27.6], [-6.093, -17.586, 27.6], [-2.91, -13.543, 27.6]]}, "structure_relaxed_by_DFT": {"cell_angstrom": [[-5.942, -5.146, 0.0], [1.485, -7.719, 0.0], [0.0, 0.0, 33.1]], "elements": ["Al", "Al", "Al", "Al", "Al", "Al", "Al", "Ti", "Ti", "Ti", "Ti", "Ti", "Ti", "Ti", "N", "N", "N", "N", "N", "N", "N", "Ti", "Ti", "Ti", "Ti", "Ti", "Ti", "Ti", "Al", "Al", "Al", "Al", "Al", "Al", "Al", "Ti", "Ti", "Ti", "Ti", "Ti", "Ti", "Ti", "N", "N", "N", "N", "N", "N", "N", "Ti", "Ti", "Ti", "Ti", "Ti", "Ti", "Ti", "Cd", "Cd", "Cd", "Cd", "Cd", "Cd", "Cd", "Cd", "Cd", "Cd", "Cd", "Cd", "Cd", "Cd", "Cd", "Cd", "Cd", "Cd", "Cd", "Cd", "Cd", "Cd", "Cd", "Cd", "Cd", "Cd", "Cd", "Cd"], "positions_angstrom": [[-2.971, -8.576, 5.5], [-4.456, -6.004, 5.5], [-1.485, -6.004, 5.5], [-2.971, -3.431, 5.5], [0.0, -3.431, 5.5], [0.0, -8.576, 5.5], [-4.456, -11.149, 5.5], [-1.485, -9.434, 7.725], [-2.971, -6.861, 7.725], [0.0, -6.861, 7.725], [-1.485, -4.288, 7.725], [-4.456, -9.434, 7.725], [0.0, -1.715, 7.725], [-4.456, -4.288, 7.725], [-2.971, -10.292, 8.906], [-4.456, -7.719, 8.906], [-1.485, -7.719, 8.906], [-2.971, -5.146, 8.906], [0.0, -5.146, 8.906], [-1.485, -2.573, 8.906], [0.0, -0.0, 8.906], [-2.971, -8.576, 10.068], [-4.456, -6.003, 10.068], [-1.485, -6.003, 10.068], [-2.971, -3.43, 10.068], [0.0, -3.43, 10.068], [0.0, -8.576, 10.068], [-4.456, -11.149, 10.068], [-1.483, -9.432, 12.304], [-2.969, -6.859, 12.304], [0.003, -6.86, 12.304], [-1.484, -4.286, 12.304], [-4.454, -9.431, 12.304], [0.002, -1.713, 12.303], [-4.455, -4.286, 12.303], [-2.967, -8.574, 14.548], [-4.453, -6.001, 14.545], [-1.482, -6.002, 14.548], [-2.967, -3.427, 14.547], [0.003, -3.427, 14.547], [0.004, -8.574, 14.547], [-4.451, -11.146, 14.546], [-2.968, -10.286, 15.732], [-4.455, -7.713, 15.728], [-1.478, -7.716, 15.732], [-2.966, -5.146, 15.726], [0.005, -5.142, 15.726], [-1.484, -2.573, 15.73], [0.005, 0.004, 15.726], [-1.482, -9.431, 16.866], [-2.963, -6.865, 16.858], [0.013, -6.853, 16.859], [-1.483, -4.293, 16.86], [-4.457, -9.422, 16.861], [-0.005, -1.711, 16.856], [-4.448, -4.284, 16.854], [-8.936, -13.748, 19.304], [-4.422, -11.139, 19.266], [-5.944, -13.671, 19.284], [-2.973, -13.739, 19.222], [-7.387, -16.311, 19.282], [-5.969, -8.569, 19.28], [-5.938, -18.885, 19.285], [-4.783, -8.771, 22.008], [-5.304, -11.737, 22.022], [-7.998, -12.772, 21.988], [-5.648, -14.677, 22.051], [-8.474, -15.73, 21.997], [-6.098, -17.534, 21.959], [-2.909, -13.513, 22.156], [-9.062, -14.152, 24.697], [-3.544, -11.947, 24.697], [-6.303, -13.05, 24.697], [-3.969, -14.888, 24.697], [-6.728, -15.99, 24.697], [-5.879, -10.109, 24.697], [-7.152, -18.931, 24.697], [-4.818, -8.762, 27.483], [-5.242, -11.702, 27.483], [-8.001, -12.805, 27.483], [-5.666, -14.642, 27.483], [-8.425, -15.745, 27.483], [-6.091, -17.583, 27.483], [-2.908, -13.54, 27.483]]}, "work_of_adhesion_is_capped": "The calculated work to part is larger than the metal's own work of cohesion, so the work of adhesion is the latter. The work to part is the interface's, and a margin of under about 0.1 J/m² doesn't settle which would break first.", "notes_on_the_results": {"warnings": ["The first layer's atoms have moved sideways against one another by 1.0 Å in rms, so that layer has turned or rearranged under the rest of the film, and the results are for that structure. In PET-MAD this placing takes 2.89 J/m² to part, against a median of 2.61 for all 16.", "Relaxed from where they part, the two sides would give 3.12 J/m². The work to part is less, since a side lies lower when it's relaxed as it was first made."]}, "run_times": ["search of a film's placings with PET-MAD (84 atoms): 63 s on 16 vCPUs (AMD EPYC).", "r²SCAN+rVV10 relaxation of a slab, 5 runs (28 to 84 atoms): 23 to 160 s each on 16 vCPUs (AMD EPYC)."]}